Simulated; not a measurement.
{"formula": "Nd2Ti2O7", "space_group": "P2_1", "property": "relaxed structure and ground state", "method": {"name": "PBEsol", "program": "our DFT code", "in_general": "The crystal is relaxed with density functional theory in our DFT code, a plane-wave PAW code, using PBEsol, a GGA functional, with spin. DFT starts from a learned potential's guess (PET-MAD or PET-OMat) where that lies near the starting structure, and from the starting structure too where the guess goes far. A few collinear magnetic orders are tried wherever a moment survives, and the relaxation keeps the starting symmetry unless such an order lowers it. All this is at 0 K, for perfectly ordered crystals, without zero-point energy, spin–orbit coupling, a Hubbard U or long-range dispersion forces.", "caveats": ["Holding 4f in the core can leave false steps in formation energy against La and Lu, which keep it in the valence. We haven't measured them in PBEsol. A frozen 4f shell overstates the lanthanides' contraction. In our r²SCAN tests against measured cells, insulators' volumes were typically 2% too large with Pr or Nd and 1 to 2% too small with Dy to Tm, against 0.5% too large with Y, La or Lu.", "Our PAW files hold the 4f electrons of Nd in the core, as those of a trivalent ion, so its 4f moments and levels are left out unless a method treats that shell by name."]}, "notes": ["Nd is calculated as trivalent, with its 4f electrons held in the core, so their moment and levels are left out. Its PAW file is pslibrary's, regenerated by Quantum ESPRESSO 7.5's atomic code with an added f projector that was set by agreement with VASP.", "Holding 4f in the core can leave false steps in formation energy against La and Lu, which keep it in the valence. We haven't measured them in PBEsol. A frozen 4f shell overstates the lanthanides' contraction. In our r²SCAN tests against measured cells, insulators' volumes were typically 2% too large with Pr or Nd and 1 to 2% too small with Dy to Tm, against 0.5% too large with Y, La or Lu."], "values": {"volume_Å3_per_atom": 12.21, "density_g_per_cm3": 6.14, "formation_energy_eV_per_atom": -3.37, "band_gap_eV": 2.93, "least_direct_gap_eV": 2.93, "magnetic_order_without_4f_moments": "none"}, "structure": {"cell": {"a": 7.636, "b": 5.452, "c": 13.046, "beta": 98.5}, "sites": [["Nd", "2a", 0.1451, 0, 0.0707], ["Nd", "2a", 0.2295, 0.5972, 0.4109], ["Nd", "2a", 0.2817, 0.1098, 0.6218], ["Nd", "2a", 0.3508, 0.5718, 0.882], ["Ti", "2a", 0.0313, 0.5937, 0.6192], ["Ti", "2a", 0.0724, 0.0707, 0.8201], ["Ti", "2a", 0.4149, 0.5624, 0.1742], ["Ti", "2a", 0.4719, 0.0956, 0.3782], ["O", "2a", 0.0222, 0.9117, 0.6827], ["O", "2a", 0.0437, 0.3337, 0.5191], ["O", "2a", 0.0779, 0.8012, 0.906], ["O", "2a", 0.1181, 0.3975, 0.7278], ["O", "2a", 0.1309, 0.2876, 0.9289], ["O", "2a", 0.1742, 0.6639, 0.1955], ["O", "2a", 0.2227, 0.0406, 0.3907], ["O", "2a", 0.2728, 0.6845, 0.5919], ["O", "2a", 0.3273, 0.002, 0.8062], ["O", "2a", 0.3729, 0.2772, 0.1119], ["O", "2a", 0.4097, 0.7705, 0.0579], ["O", "2a", 0.4325, 0.4155, 0.3188], ["O", "2a", 0.4666, 0.3347, 0.5208], ["O", "2a", 0.4957, 0.4018, 0.7308]], "relaxed_in": "PBEsol", "starting_structure": "a measured one from the Crystallography Open Database", "before_relaxation": {"space_group": "P2_1", "cell": {"a": 7.675, "b": 5.464, "c": 13.002, "beta": 98.52}, "sites": [["Nd", "2a", 0.1452, 0, 0.075], ["Nd", "2a", 0.2282, 0.5898, 0.4069], ["Nd", "2a", 0.2805, 0.0981, 0.6186], ["Nd", "2a", 0.3513, 0.5608, 0.887], ["Ti", "2a", 0.0334, 0.5855, 0.6184], ["Ti", "2a", 0.0757, 0.0625, 0.8209], ["Ti", "2a", 0.4148, 0.5558, 0.1749], ["Ti", "2a", 0.4702, 0.0869, 0.3793], ["O", "2a", 0.0253, 0.9017, 0.6845], ["O", "2a", 0.0409, 0.3184, 0.5204], ["O", "2a", 0.0774, 0.7931, 0.906], ["O", "2a", 0.1133, 0.3896, 0.7285], ["O", "2a", 0.1269, 0.2816, 0.9298], ["O", "2a", 0.1746, 0.6526, 0.1954], ["O", "2a", 0.2248, 0.0368, 0.3923], ["O", "2a", 0.2725, 0.6719, 0.5911], ["O", "2a", 0.326, 0.0028, 0.8067], ["O", "2a", 0.3756, 0.2769, 0.1078], ["O", "2a", 0.4073, 0.7676, 0.0586], ["O", "2a", 0.4338, 0.4062, 0.3188], ["O", "2a", 0.4694, 0.3203, 0.519], ["O", "2a", 0.4999, 0.3955, 0.7305]]}}, "measured": ["Measured at 293 K: a = 7.675 Å, b = 5.464 Å, c = 13.002 Å and β = 98.52° (Ishizawa et al., Acta Crystallographica E, 2013; COD 2237725). The relaxed volume is 0.4% smaller. In the measured cell, the relaxed fractional coordinates put every atom within 0.08 Å of its measured place."], "notes_on_the_results": {"notes": ["Relaxed Nd₂Ti₂O₇: space group P2_1, 44 atoms in the primitive cell, 12.21 Å³ per atom, 6.14 g/cm³", "Neighbours: Nd1 has 7 O at 2.31 to 2.44 Å. Nd2 has 9 O at 2.32 to 2.80 Å [1 more O at 3.05 Å]. Nd3 has 9 O (8 at 2.35 to 2.56 and 1 at 3.00 Å) [3 more O at 3.16 to 3.24 Å]. Nd4 has 8 O at 2.38 to 2.66 Å [1 more O at 3.26 Å]. Ti1 and Ti4 have 6 O (5 at 1.82 to 1.99 and 1 at 2.23 to 2.28 Å) [TiO₆ octahedron, uneven bonds, angles 78 to 104°]. Ti2 and Ti3 have 6 O at 1.76 to 2.28 Å [TiO₆ octahedron, uneven bonds, angles 81 to 102°]. O1, O8, O9 and O12 have 2 Ti at 1.91 to 2.04 Å (136 to 156° apart) and 2 Nd at 2.32 to 2.54 Å. O2 and O13 have 2 Ti (1 at 1.94 to 1.95 and 1 at 2.23 to 2.28 Å) and 3 Nd at 2.40 to 2.72 Å. O3, O5 and O11 have 1 Ti at 1.85 to 1.89 Å and 3 Nd at 2.39 to 2.52 Å. O4 and O14 have 2 Ti (1 at 1.82 and 1 at 2.21 to 2.28 Å) (146 to 147° apart) and 2 Nd at 2.54 to 2.66 Å. O6 has 2 Ti at 1.93 and 1.98 Å (145° apart) and 2 Nd at 2.44 and 2.80 Å. O7 has 2 Ti at 1.95 and 1.96 Å (161° apart) and 3 Nd (1 at 2.43, 1 at 3.00 and 1 at 3.05 Å). O10 has 1 Ti at 1.76 Å and 2 Nd at 2.31 and 2.38 Å. The shortest Nd–Ti distance is 3.24 Å, Ti–Ti 3.66 Å and Nd–Nd 3.80 Å.", "Formation energy: −3.370 eV per atom, from double hcp Nd (space group P6_3/mmc), ω-Ti (space group P6/mmm; PBEsol puts this form 14 meV per atom lower than hcp Ti) and O₂ molecules.", "Magnetism: no moments survive from a start with parallel spins. Nd's 4f moment is left out, since its 4f electrons are held in the core.", "Band gap (PBEsol): 2.93 eV, direct, at Γ."]}, "run_times": {"this_calculation": ["The learned potential PET-OMat, first guess at the structure, which DFT may not use (44 atoms): 14 s on 4 vCPUs (AMD EPYC).", "Our DFT code, PBEsol single point, 2 runs (44 atoms): 30 s (18 k-points, spin-polarised) and 37 s (80 k-points) on 16 vCPUs.", "Our DFT code, PBEsol relaxation (44 atoms, 18 k-points, 11 steps): 84 s on 16 vCPUs (AMD EPYC).", "Our DFT code, PBEsol single point with band energies (44 atoms, 18 k-points, bands at 72 k-points): 60 s on 16 vCPUs (AMD EPYC).", "Our DFT code, PBEsol single point with band energies (44 atoms, 18 k-points, bands at 5 k-points): 46 s on 4 vCPUs (AMD EPYC).", "Together these used 60 vCPU-minutes."]}}